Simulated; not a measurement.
{"formula": "ZnSnP14", "space_group": "Pnma", "property": "point defect", "of": {"defect": "P vacancy", "site": ["P", "8d", 0.1434, 0.0523, 0.1242]}, "method": {"name": "HSE06 supercell at one k-point, with the atoms held where r²SCAN left them after a search in PBEsol, and corrected for its size", "program": "VASP 6.6.1, with our DFT code for the band gap and the permittivities, and pydefect 0.10.1 for the correction", "known_error": "This sort of defect wasn't checked systematically, but donors' levels deeper than 0.1 eV were 0.3 eV from measured ones on average, and anion vacancies' 0.5 eV."}, "notes": ["VASP then ran HSE06 on three of the defect's structures and on the perfect cell, with the atoms held. Those are the states that were stable in r²SCAN or might become so, and the hybrid hasn't tested any other charge. The valence-band top is the perfect cell's highest level, moved by r²SCAN's step from its k-point to the true top, and the gap of 1.9 eV is HSE06's by our DFT code. These values leave out spin–orbit coupling, which hardly changes the ground state's gap.", "Only the nearest neighbours are listed, so longer bonds may be left out.", "The remaining notes are on the crystal's structure and ground state.", "The gap in r²SCAN is typically 20 to 30% too narrow, by our tests."], "caution": "Some of these results are doubtful; see the notes after them.", "values": {"host_band_gap_eV": 1.89, "stable_charges": [1, -1], "further_charges_may_be_stable": true, "transition_levels": [{"charges": "+1/-1", "above_valence_band_eV": 1.07, "below_conduction_band_eV": 0.82}]}, "structure": {"cell": {"a": 12.928, "b": 9.809, "c": 10.717}, "sites": [["Zn", "4c", 0.1728, 0.25, -0.0061], ["Sn", "4c", 0.3252, 0.25, 0.5936], ["P", "4c", 0.0262, 0.25, 0.8453], ["P", "4c", 0.0951, 0.25, 0.3946], ["P", "4c", 0.3168, 0.25, 0.8468], ["P", "4c", 0.4516, 0.25, 0.2228], ["P", "8d", 0.0239, 0.5776, 0.8521], ["P", "8d", 0.0573, 0.0825, 0.7135], ["P", "8d", 0.0874, 0.5773, 0.4101], ["P", "8d", 0.1434, 0.0523, 0.1242], ["P", "8d", 0.1869, 0.0785, 0.3204]], "relaxed_in": "r²SCAN", "starting_structure": "a calculated one from the Materials Project"}, "ground_state": {"method": "r²SCAN", "program": "our DFT code", "energy_above_hull_meV_per_atom": 0, "magnetic_order": "none"}, "notes_on_the_results": {"notes": ["Charges from +3 to −1 were calculated, in a supercell of 64 atoms whose images lie 9.8 Å apart. There, at one mean-value k-point, away from Γ, VASP relaxed 17 defect structures with PBEsol, and then, with r²SCAN, the best at each charge that the defect held. A relaxation stops, often at its first step in the second functional, once it is predicted to gain under 4 meV more in the first or 8 meV in the second, and that gain is counted. One that runs out of steps may have up to 50 meV left. The size correction (after Kumagai and Oba) uses a static permittivity of 9 to 29 by axis. Of three sites it is on the one that is lowest at a charge of +1, by 0.98 and 1.50 eV in PBEsol. Its other charges were started only there, and on another site its levels may differ. Of the nine sites that P has, only three were calculated.", "As the Fermi level rises through the gap, the defect's charge seems to go from +1 to −1. (+1/−1) lies 1.07 eV above the valence-band top and 0.82 eV below the conduction-band bottom. It takes more than one electron at once (negative U), and there the charge 0 lies 0.39 eV higher.", "Counting from the valence-band top, the study from r²SCAN's energies, in the same gap, has (+1/−1) at 1.01 eV.", "At a charge of +1, its 2 nearest P (at first 2.19 Å away) move about 0.3 Å inwards, and its nearest Zn (at first 2.42 Å away) moves about 0.5 Å outwards, and two P have formed a bond of 2.27 Å. At a charge of −1, one Zn atom nearby moves 1.8 Å towards the site, and then has 3 P at 2.35 to 2.49 Å.", "The study in r²SCAN has these doubts, which the hybrid hasn't tested. A separate search, for the crystal's doping limits, found this defect lower, with a formation energy at the valence-band top of 6.25 eV at a charge of −3, though perhaps on another site. So a stable charge or a level may be missing or wrong here."]}, "run_times": {"this_property": ["Our DFT code, r²SCAN single point (64 atoms, 8 k-points): 13 s on 16 vCPUs (AMD EPYC).", "Our DFT code, HSE06 single point with band energies (64 atoms, 4 k-points, bands at 1 k-point): 4.7 min on 32 vCPUs (AMD EPYC).", "Our DFT code, r²SCAN single point with band energies (64 atoms, 3×3×3 k-mesh, bands at 4 k-points): 23 s on 16 vCPUs (AMD EPYC).", "Our DFT code, r²SCAN DFPT Γ-point phonons, permittivity and Born charges with their ground state (64 atoms, 24 k-points, further k-points of its own for the field's response): 15 min on 16 vCPUs (AMD EPYC).", "Our DFT code, r²SCAN DFPT Γ-point phonons with their ground state (64 atoms, 72 k-points): 50 min on 16 vCPUs (AMD EPYC).", "pydefect, finite-size charge corrections, 18 runs: 2 to 3 s each on 4 vCPUs, summing to 38 s.", "Its runs, timed or not, include those on the perfect crystal, and the semilocal search for the defect's structures."]}}